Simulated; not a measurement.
{"formula": "AgI", "space_group": "P6_3mc", "property": "the gap in a hybrid made for molecules, with unscreened exchange at long range", "method": {"name": "a long-range corrected hybrid, starting from the crystal as relaxed in r²SCAN+rVV10", "program": "dft", "settings": {"hybrid": "CAM-B3LYP"}, "run_in": "CAM-B3LYP", "as_run": ["The DFT code calculated the crystal as relaxed in r²SCAN+rVV10, with no atom moved, in CAM-B3LYP, which has 19% exact exchange at short range and 65% at long range, with parameters fitted to molecules."], "in_general": "CAM-B3LYP (Yanai et al., 2004) and LC-ωPBE (Vydrov and Scuseria, 2006) lack a crystal's screening. Spin–orbit coupling and zero-point motion are left out. Allowing for those, in our tests CAM-B3LYP's gaps were 1 to 3 eV too wide in semiconductors and main-group oxides, and LC-ωPBE's 4 to 5, reaching 5 and 7 with partly filled d shells. CAM-B3LYP was within about 1 eV in alkali halides and alkaline-earth fluorides. The DFT code gives the levels and the moments. Our own scripts find the band edges, taking levels between the k-mesh's points from a like hybrid of shorter range.", "caveats": ["Spin–orbit coupling, which is left out, may narrow this gap. In our tests on 207 iodides, pooled over methods from PBE and r²SCAN to hybrids and G₀W₀, it took 0.2 eV off the gap in the median, and up to 0.5."]}, "notes": ["The DFT code calculated the crystal as relaxed in r²SCAN+rVV10, with no atom moved, in CAM-B3LYP, which has 19% exact exchange at short range and 65% at long range, with parameters fitted to molecules."], "structure": {"cell": {"a": 4.605, "c": 7.538}, "sites": [["Ag", "2b", "1/3", "2/3", 0], ["I", "2b", "1/3", "2/3", 0.3742]], "relaxed_in": "r²SCAN+rVV10", "starting_structure": "a measured one from the Crystallography Open Database"}, "values": {"band_gap_by_CAM-B3LYP_in_eV": 5.13}, "notes_on_the_results": {"notes": ["Band gap (CAM-B3LYP): 5.13 eV, direct, at Γ. Spin–orbit coupling, which is left out, may narrow this gap. In our tests on 207 iodides, pooled over methods from PBE and r²SCAN to hybrids and G₀W₀, it took 0.2 eV off the gap in the median, and up to 0.5. r²SCAN+rVV10's own gap is 1.79 eV, and direct."]}, "run_times": {"this_calculation": ["CAM-B3LYP single point (4 atoms, 75 k-points): 14 s on 16 vCPUs (AMD EPYC).", "The DFT code, double-range-separated hybrid single point with band energies (4 atoms, 75 k-points, bands at 1 k-point): 38 s on 16 vCPUs (AMD EPYC).", "Together these used 14 vCPU-minutes."]}}